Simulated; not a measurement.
{"formula": "Cu5Au6Al", "space_group": "P2/m", "property": "relaxed structure and formation energy", "method": {"name": "r²SCAN", "program": "our DFT code", "known_error": "On alloys and other crystals with few anions or none in our tests, it missed measured formation enthalpies by 0.05 eV per atom and volumes by 1.5% on average. Its competing phases and elements may have used any of our builds. Put on one zero, their energies agreed within 0.13 meV per atom in nine of ten, but about one magnetic run in fifty ended in another state."}, "notes": ["A learned potential took the relaxation's first steps, and DFT finished it. No distortion of lower symmetry was looked for, except any that an order of spins or orbitals brings, so the crystal may be unstable against one.", "The values with spin–orbit coupling rest on a further run, with no atom moved. All the others leave it out. In our tests on six compounds, our DFT code and VASP differed by 0.01 eV per atom on average in the coupling's effect on the formation energy.", "The hull is built from a list of measured and predicted phases of these elements, in the same method. Most of those were relaxed by a learned potential and then loosely by DFT, which in a few left the potential's cell as it was.", "In our tests the cohesive energies of 22 transition metals missed by 0.4 eV per atom on average, and a compound carries its elements' errors in proportion.", "The states at the Fermi level are averaged over about 0.1 eV.", "A label such as Cu1 counts that element's sites, in the structure's order.", "The formation energy is relative to fcc Cu, fcc Au and fcc Al.", "Our list of phases has no other structure of this formula, so none was compared."], "structure": {"cell": {"a": 4.558, "b": 5.754, "c": 7.071, "beta": 107.7}, "sites": [["Cu", "1a", 0, 0, 0], ["Cu", "2m", 0.2632, 0, 0.6608], ["Cu", "2n", 0.2627, 0.5, 0.6592], ["Au", "2j", 0.5, 0.2496, 0], ["Au", "4o", 0.2248, 0.2498, 0.3293], ["Al", "1b", 0, 0.5, 0]], "relaxed_in": "r²SCAN", "before_relaxation": {"source": "a calculated one from the Alexandria database", "space_group": "P2/m", "cell": {"a": 4.611, "b": 5.845, "c": 7.147, "beta": 107.95}, "sites": [["Cu", "1a", 0, 0, 0], ["Cu", "2m", 0.2582, 0, 0.6605], ["Cu", "2n", 0.2578, 0.5, 0.6583], ["Au", "2j", 0.5, 0.2504, 0], ["Au", "4o", 0.2284, 0.2501, 0.3283], ["Al", "1b", 0, 0.5, 0]]}}, "values": {"formation_energy_eV_per_atom": -0.127, "energy_above_hull_meV_per_atom": 0, "cohesive_energy_eV_per_atom": 3.76, "band_gap_eV": 0.0, "states_at_fermi_level_per_eV_per_atom": 0.28, "unenhanced_sommerfeld_coefficient_mJ_per_K2_per_mol_of_atoms": 0.66, "density_g_per_cm3": 14.35, "volume_Å3_per_atom": 14.72, "magnetic_order": "none", "formation_energy_with_spin_orbit_eV_per_atom": -0.141, "band_gap_with_spin_orbit_eV": 0.0, "states_at_fermi_level_with_spin_orbit_per_eV_per_atom": 0.29, "dimensions_of_bonding": 3, "is_polar": false, "nearest_neighbours_Å": {"Au–Al": 2.66, "Cu–Au": 2.66}, "neighbours": {"Cu1": "8 Au (4 at 2.66 and 4 at 2.69 Å), 2 Al at 2.88 Å and 2 Cu at 2.99 Å [cuboctahedron]", "Cu2": "8 Au (2 at 2.67, 2 at 2.71 and 4 at 2.72 Å) and 4 Cu (1 at 2.76, 2 at 2.88 and 1 at 2.99 Å) [anticuboctahedron]", "Cu3": "8 Au at 2.67 to 2.73 Å, 3 Cu (1 at 2.74 and 2 at 2.88 Å) and 1 Al at 3.00 Å [anticuboctahedron]", "Au1": "6 Cu (2 at 2.69, 2 at 2.72 and 2 at 2.73 Å), 2 Al at 2.70 Å and 4 Au (1 at 2.87, 1 at 2.88 and 2 at 2.96 Å) [cuboctahedron]", "Au2": "7 Cu at 2.66 to 2.72 Å, 1 Al at 2.66 Å and 4 Au at 2.87 to 2.96 Å [anticuboctahedron]", "Al": "8 Au (4 at 2.66 and 4 at 2.70 Å) and 4 Cu (2 at 2.88 and 2 at 3.00 Å) [cuboctahedron]"}, "lowest_mixture_of_other_formulas": [{"formula": "Cu3Au4Al", "space_group": "I4/mmm", "share_of_atoms": 0.667, "formation_energy_eV_per_atom": -0.16, "structure_is_from": "Alexandria"}, {"formula": "CuAu", "space_group": "P4/mmm", "share_of_atoms": 0.333, "formation_energy_eV_per_atom": -0.055, "structure_is_from": "the Materials Project"}], "energy_above_that_mixture_meV_per_atom": -2}, "notes_on_the_results": {"notes": ["The relaxed crystal is itself among the listed phases, one from Alexandria.", "No lower state came from starting with parallel spins."]}, "run_times": {"relaxation_and_ground_state": ["The learned potential PET-MAD, first guess at the structure, which DFT may not use (12 atoms): 12 s on 4 vCPUs (AMD EPYC).", "Our DFT code, r²SCAN single point, 2 runs (12 atoms): 16 s (180 k-points, light settings) and 23 s (60 k-points, spin-polarised) on 4 vCPUs (AMD EPYC).", "Our DFT code, r²SCAN single point, 3 runs (12 atoms): from 8 s (180 k-points, spin-polarised, light settings) to 19 s (528 k-points) on 16 vCPUs (AMD EPYC), summing to 42 s.", "Our DFT code, r²SCAN relaxation, 2 runs (12 atoms): 21 s (216 k-points, 7 steps) and 44 s (528 k-points, 8 steps) on 16 vCPUs (AMD EPYC).", "Our DFT code, r²SCAN single point with band energies (12 atoms, 240 k-points, bands at 344 k-points): 21 s on 16 vCPUs (AMD EPYC).", "Our DFT code, r²SCAN single point with density of states (12 atoms, 120 k-points, 960-point k-mesh for the density of states): 18 s on 16 vCPUs (AMD EPYC).", "Our DFT code, r²SCAN+SOC single point with density of states (12 atoms, 120 k-points, 960-point k-mesh for the density of states): 66 s on 16 vCPUs (AMD EPYC).", "Together these used 60 vCPU-minutes."]}}